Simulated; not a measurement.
{"formula": "K2PaU2Se6", "space_group": "C2/m", "property": "effective masses", "method": {"name": "r²SCAN+rVV10 without spin–orbit coupling or phonons, as the bare bands' conductivity masses, averaged over each edge's carriers at 300 K", "program": "The DFT code and BoltzTraP2 26.3.1", "known_error": "We have no test on magnets or on bands as narrow as its holes', whose masses depend strongly on the functional, and whose real carriers often hop as small polarons."}, "notes": ["A carrier's mass is the harmonic mean over directions.", "The distance to the next band is the least at one k-point, among the states within 0.1 eV of the edge.", "A density-of-states mass is that of one band with both spins which would hold as many carriers.", "The moments are held in their order, which a real crystal may have lost at 300 K. Another order, even of nearly the same energy, can halve or double a heavy mass.", "Values are capped at 50 mₑ. A heavier mass is only rough, and the interpolation's noise can make it far too light.", "In reality an actinide's 5f bands are much changed by spin–orbit coupling and by correlation, which are left out, so the figures for any edge that is made of them are only a rough guide.", "Coordinates of k are in the reciprocal axes of the conventional cell.", "The remaining notes are on the crystal's structure and ground state.", "Few compounds of Pa have been made, so a missing competing phase is likelier than usual.", "A partly filled 5f shell has several states in r²SCAN, and a calculation can end in one that is up to 0.1 eV per atom above the lowest, with another gap and another ranking of the magnetic orders.", "The ground state's moments on protactinium and uranium are the spins alone, without the orbital moments that spin–orbit coupling brings. The real moments on protactinium and uranium, and their order, may be quite different, or they may vanish.", "r²SCAN puts the filled 5f levels of protactinium and uranium too high and the empty ones too low, so the real gap may be much wider than r²SCAN's.", "The ground state's two gaps alone don't show whether spin–orbit coupling has inverted the bands.", "With spin–orbit coupling a gap in r²SCAN+rVV10 is usually too narrow, unless the bands are inverted, so it needn't be nearer the real one than the gap without.", "r²SCAN+rVV10 can choose the wrong magnetic order, or give one to a crystal that really has none."], "caution": "Some of these results are doubtful; see the notes after them.", "values": {"electron_mass_mₑ": 0.75, "electron_masses_by_direction_mₑ": {"along b": 0.6, "at 4° from a": 0.66, "at 4° from the normal to the ab plane": 1.2}, "electron_density_of_states_mass_mₑ": 0.91, "effective_density_of_conduction_states_at_300_K_per_cm3": 2.2e+19, "conduction_bottom_at": "zone-boundary point k = (0, 1, 0)", "distance_to_the_next_conduction_band_of_its_spin_eV": 0.11, "distance_to_the_conduction_bottom_of_the_other_spin_eV": 0.47, "hole_mass_mₑ": 5.4, "hole_masses_by_direction_mₑ": {"along a": 3.6, "along b": 3.7, "normal to the ab plane": "over 50"}, "hole_density_of_states_mass_mₑ": 11, "effective_density_of_valence_states_at_300_K_per_cm3": 9.2e+20, "valence_top_at": "zone-boundary point k = (0, 1, 0)", "distance_to_the_next_valence_band_of_its_spin_eV": 0.0, "distance_to_the_valence_top_of_the_other_spin_eV": 2.15}, "structure": {"cell": {"a": 7.322, "b": 12.622, "c": 8.088, "beta": 107.56}, "sites": [["K", "4g", 0, 0.1683, 0], ["Pa", "2c", 0, 0, 0.5], ["U", "4h", 0, 0.3343, 0.5], ["Se", "4i", 0.2555, 0, 0.2902], ["Se", "8j", 0.2333, 0.164, 0.709]], "relaxed_in": "r²SCAN+rVV10", "starting_structure": "a calculated one from the Alexandria database"}, "ground_state": {"method": "r²SCAN+rVV10", "program": "dft", "energy_above_hull_meV_per_atom": 32, "magnetic_order": "ferromagnetic", "kind_of_order_is_decided_in_this_method": false}, "notes_on_the_results": {"notes": ["Spin–orbit coupling, which is left out, takes much of r²SCAN+rVV10's gap, so the real masses may be far from these, and even several times lighter.", "Holes, whose edge lies at the zone-boundary point k = (0, 1, 0): 3.58 mₑ along a, 3.71 along b and 210 normal to the ab plane, with a harmonic mean of 5.42. Their density-of-states mass, that of one band with both spins which would hold as many carriers as all their valleys do, is 11.0 mₑ. At the edge's own wavevector, the next band of its spin lies 0.03 eV lower. Among the states within 0.1 eV of the edge, that vertical distance falls to zero. The other spin's edge lies about 2.15 eV lower.", "The gap of these bands, 0.37 eV, is well under HSE06's, 0.96, so their edges may be other states than the real ones, or have other shapes.", "The interpolation failed our checks on a uniform k-mesh of 180 points, so these masses are from one of 448, with any finer points near the band edges.", "The remaining notes are on the crystal's structure and ground state.", "The magnetic order is undecided, since the lowest states are too close to rank with confidence.", "The gap depends on the order: in r²SCAN+rVV10 and on the same k-points, another state, with opposed spins and no net moment, has a gap that is 0.09 eV wider."]}, "run_times": {"this_property": ["r²SCAN+rVV10 single point with band energies, 15 runs (11 atoms, 108 k-points, spin-polarised): from 59 s (bands at 55 k-points) to 6.8 min (bands at 373 k-points) on 16 vCPUs, summing to 41 min.", "BoltzTraP2, band interpolation and Boltzmann transport (11 atoms, 11 bands, 701 irreducible k-points): 43 s on 4 vCPUs (AMD EPYC).", "BoltzTraP2, band interpolation and Boltzmann transport (11 atoms, 11 bands, 2,082 irreducible k-points): 2.9 min on 32 vCPUs (AMD EPYC).", "Together these used 13 vCPU-hours."]}}